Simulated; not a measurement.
{"formula": "GaCrTe3", "space_group": "P2_1/m", "property": "band gap", "method": {"name": "HSE06, without phonons or spin–orbit coupling", "program": "dft", "known_error": "In our tests on 44 magnetic insulators of 3d metals, HSE06 missed the measured gap, mostly an edge of absorption, by 0.7 eV on average, and was usually too wide."}, "notes": ["Whether the gap is direct is judged in the zone of the magnetic cell, which is twice as large as the crystal's primitive cell and folds its bands.", "Spin–orbit coupling, which is left out, may narrow or close this gap.", "In our tests on 257 tellurides, it took 0.2 eV off the gap in the median, and up to 0.6.", "HSE06 can open a false gap in a magnetic chalcogenide, pnictide or intermetallic compound of V, Cr, Fe, Co or Ni that is really a metal, or make a real gap far too wide: in one of our tests three times the measured one.", "HSE06 with spin–orbit coupling isn't set up here for magnets.", "The remaining notes are on the crystal's structure and ground state.", "The ground state's band edges weren't searched for again with spin–orbit coupling, so its gap with that may be too wide. The ground state's two gaps alone don't show whether spin–orbit coupling has inverted the bands.", "r²SCAN+rVV10 can choose the wrong magnetic order, or give one to a crystal that really has none."], "caution": "The crystal's structure or ground state is in some doubt; see the notes after the results.", "values": {"band_gap_eV": 0.5, "gap_type": "indirect, but nearly direct", "least_direct_gap_eV": 0.53, "band_gap_with_spin_orbit_eV": null}, "structure": {"cell": {"a": 6.818, "b": 4.031, "c": 10.867, "beta": 97.38}, "sites": [["Ga", "2e", -0.001, 0.25, 0.2451], ["Cr", "2e", 0.5395, 0.25, 0.6655], ["Te", "2e", 0.2697, 0.25, 0.4495], ["Te", "2e", 0.6209, 0.25, 0.2081], ["Te", "2e", 0.8413, 0.25, 0.8612]], "relaxed_in": "r²SCAN+rVV10", "starting_structure": "a calculated one from the Alexandria database"}, "ground_state": {"method": "r²SCAN+rVV10", "program": "dft", "energy_above_hull_meV_per_atom": 57, "band_gap_eV": 0.21, "band_gap_with_spin_orbit_eV": 0.08, "magnetic_order": "antiferromagnetic"}, "notes_on_the_results": {"notes": ["The remaining notes are on the crystal's structure and ground state.", "The crystal lies 57 meV per atom above another structure of this formula, one built by analogy with a form of GaCrSe₃, in space group Pnma.", "Calculated moments can open a gap as narrow as this crystal's in one that is really a metal, as r²SCAN's do in TaSe₂, though a real gap may also be wider."]}, "run_times": {"this_property": ["HSE06 single point with band energies, 4 runs (20 atoms, 18 k-points, spin-polarised): from 30 s (bands at 9 k-points) to 57 s (bands at 11 k-points) on 32 vCPUs (AMD EPYC), summing to 3.1 min.", "PBEsol+U single point, 6 runs (20 atoms, 6 k-points, spin-polarised): 13 to 21 s each on 4 vCPUs (AMD EPYC), summing to 1.7 min.", "PBEsol+U search for the lowest filling of the orbitals (20 atoms, 6 k-points, spin-polarised, light settings): 2.4 min on 4 vCPUs (AMD EPYC).", "Together these used 1.9 vCPU-hours."]}}